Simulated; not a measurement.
{"step": "Al(N(CH3)2)Cl* → AlCl* + N(CH3)2*", "face": "η₂-CuAl(001)", "about": "Part of a network of reactions for the thermal atomic layer deposition of CuAl on itself. The slab was cut from the crystal at rev-vdW-DF2's lattice (a = 12.064, b = 4.085, c = 6.914 Å), and is 11.3 Å thick, with its lowest 70% of atoms held and Al and Cu outermost. That cell is monoclinic, with β = 124.9°. In rev-vdW-DF2 it had the lowest surface energy of 43 endings of 6 low-index faces that aren't polar, each in its smallest cell, at chemical potentials midway between those of the film's equilibria with its two neighbouring solids. In rev-vdW-DF2's tests of this slab with Cl, CO and an adatom, a finer k-mesh than the energies' moved an energy of adsorption by up to 0.02 eV (1.6%), a wider cell (where the site was the same) by 0.01 eV (1.1%), and more held layers by 0.05 eV (3.6%), where the percentages are of those energies' mean size. The film is taken to be this form of the crystal, though it may grow in another, or be amorphous.", "method": "Plane-wave PAW DFT in our DFT code. rev-vdW-DF2 made the structures and vibrations, from starts that learned potentials proposed, and r²SCAN+rVV10, optB88-vdW and RPBE are single points on those structures. optB88-vdW is close kin to rev-vdW-DF2, so their agreement shows little, and RPBE has no dispersion, so it binds large fragments too weakly. A star marks what is adsorbed. Each fragment is alone in its cell on a clean face, where a film that grows is crowded and rough. Energies are electronic, with no zero-point energy unless they say so. The slab is Al60Cu55, with its lowest 80 atoms held, in a cell of 1.23 nm² by 27.5 Å, with a dipole correction. Its k-mesh is 2×2 shifted for structures and 3×3 shifted for energies, which are extrapolated from a Gaussian smearing of 0.2 eV. Each energy had a search for lower electronic states. rev-vdW-DF2's also tested for a magnet, and the other methods have spin only where it found one. Wavenumbers are with the slab held still, so by the reduced mass the stretch of a bond to one of its atoms is too low, by up to about half where that atom is much the lighter. Reactants and products are each at their lowest found, and apart, from runs that aren't among those timed here. Atoms count as bonded within 1.22 times the sum of their covalent radii plus 0.1 Å, and hollows of different stacking aren't told apart.", "search": "The learned potential PET-MAD began 18 scans and 40 guesses with the bonds half made, and refined the lowest, which it also tried at 24 other places. Another learned potential climbed from 32 copies of the lowest tops. DFT tried 3 of the lowest paths, and a lower one may exist. Moves between sites and conformers are taken to be faster than the step. One calculator jumped between all these structures, which is the likely cause of any warning on its trajectory's energy.", "known_errors": ["Against 15 barriers of small molecules on Ru, Rh, Ir and NiAl, derived from measurements (three are those of functionals that match molecular beams, one of them RPBE), the mean absolute error was 0.41 eV (46% of the mean size) in rev-vdW-DF2, 0.50 (55%) in r²SCAN+rVV10, 0.35 (39%) in optB88-vdW and 0.16 (18%) in RPBE. On average rev-vdW-DF2 put the 7 from the gas 0.56 eV (77%) too low, the 5 splittings on the surface 0.29 eV (31%) too low and the 3 recombinations 0.28 eV (22%) too high. In rev-vdW-DF2, 29 differences between them of over 0.2 eV (0.87 on average) were 58% off, and 86% had the right sign. So rev-vdW-DF2 missed our pass mark (0.2 eV and 25%, with differences under 50% off and 85% right in sign). RPBE met it. Trends between faces are barely tested. No measured case had a halogen, a precursor or a large ligand, or was on Mo or a silicide.", "In all 26 whole reactions that were checked against tabulated enthalpies (of metal halides, carbonyls and RuO₄), all four methods put the way from the gaseous precursor to the film too far uphill, by a mean 1.6 to 1.9 eV a molecule (47% to 57% of the mean size). Their spread doesn't show this error, and how it's shared among the steps is unknown.", "A random 162 steps were searched again on PET-MAD alone, about three times as hard and from another seed. In rev-vdW-DF2 its top was over 0.1 eV lower (about 14% of a typical barrier) in 24, and that much higher in 11. Only 10 of the lower ones were converged saddles that lead to the products, and those were at most 0.5 eV lower.", "As a test of the program alone, VASP made r²SCAN+rVV10 single points on the same structures for 1099 steps of smaller fragments without spin. Its barriers differed from our DFT code's by a mean 0.004 eV (0.6% of their mean size), and by at most 0.03."], "outcome": "The top is a saddle that was converged on DFT's forces, with a negative curvature along its mode. DFT relaxations from its two sides gave the structures before and after it. Those could stop at 0.05 eV/Å, so either may be a shelf and no true minimum.", "top_above_the_reactants_eV": {"rev-vdW-DF2": 1.29, "r²SCAN+rVV10": 1.59, "optB88-vdW": 1.22, "RPBE": 1.09, "range": "0.50 eV, 39% of their mean size (0.37 eV without RPBE)"}, "reaction_energy_eV": {"rev-vdW-DF2": 0.59, "r²SCAN+rVV10": 0.83, "optB88-vdW": 0.57, "RPBE": 0.64, "range": "0.26 eV, 40% of their mean size (0.26 eV without RPBE)", "signs": "agree"}, "rates": {"about": "By transition-state theory, at kT/h over the highest in free energy of the top and the two sides, with no tunnelling, diffusion or count of equivalent paths. Where two fragments meet, a constant is per site, and is to be multiplied by both coverages. The adsorbate's atoms vibrate harmonically on a rigid slab, with imaginary modes and those under 50 cm⁻¹ raised to that, which understates the entropy of what is loosely bound.", "°C": [200, 300, 400], "forward": {"rev-vdW-DF2_zero_point_change_to_the_top_eV": -0.07, "rev-vdW-DF2_prefactor_over_the_top_at_300_°C_per_s": "8.8e+13", "log10_rate_constant_per_s": {"rev-vdW-DF2": [1.0, 3.3, 4.9], "r²SCAN+rVV10": [-2.3, 0.6, 2.7], "optB88-vdW": [1.6, 3.8, 5.4], "RPBE": [3.1, 5.0, 6.4], "range": [5.4, 4.4, 3.7], "range_without_RPBE": [3.9, 3.2, 2.7]}}, "backward": {"rev-vdW-DF2_zero_point_change_to_the_top_eV": -0.03, "rev-vdW-DF2_prefactor_over_the_top_at_300_°C_per_s": "8.7e+13", "log10_rate_constant_per_s": {"rev-vdW-DF2": [6.8, 8.1, 9.0], "r²SCAN+rVV10": [6.2, 7.6, 8.6], "optB88-vdW": [7.3, 8.5, 9.3], "RPBE": [9.4, 10.3, 10.8], "range": [3.2, 2.7, 2.2], "range_without_RPBE": [1.1, 0.9, 0.7]}}}, "in_rev-vdW-DF2": {"apart": {"Al(N(CH3)2)Cl*": "Al to 3 Al and 1 Cu; N to 1 Al", "AlCl*": "Al to 3 Al and 2 Cu; Cl to 1 Al", "N(CH3)2*": "N to 2 Al"}, "along_the_path": {"before": {"eV_against_the_top_on_the_structures_mesh": -1.07, "parting_Al1–N6_Å": 1.95, "bonded": "Al to 3 Al and 1 Cu; N to 1 Al"}, "top": {"eV_against_the_top_on_the_structures_mesh": 0.0, "parting_Al1–N6_Å": 3.42, "bonded": "Al to 2 Al; N to 1 Al"}, "after": {"eV_against_the_top_on_the_structures_mesh": -0.39, "parting_Al1–N6_Å": 4.28, "bonded": "Al to 3 Al and 2 Cu; N to 1 Al; Cl to 1 Al"}}, "at_the_top": {"bonds_to_the_slab_Å": {"Al1–Al(s)": [2.55, 2.59], "N6–Al(s)": [1.85]}, "own_bonds_Å": {"C2–N6": 1.46, "N6–C7": 1.45, "Al1–Cl11": 2.15}, "bader_charge_e": -1.04, "bader_charges_e": {"Al1": 0.54, "C2": 0.33, "N6": -1.36, "C7": 0.34, "Cl11": -0.83}, "work_function_eV": {"clean": 4.09, "with_it": 4.63}, "largest_move_of_a_slab_atom_Å": 0.37, "wavenumbers_cm-1": "67i 44 49 57 75 84 130 136 208 223 230 258 274 484 498 934 1038 1067 1105 1138 1219 1381 1403 1407 1417 1435 1454 2840 2848 2893 2900 2929 2953", "structure_Å": "Al1 0.00 0.00 1.86; C2 1.11 -3.32 3.06; H3 0.18 -3.64 2.55; H4 1.54 -4.22 3.56; H5 0.84 -2.60 3.85; N6 2.04 -2.73 2.10; C7 3.26 -2.29 2.76; H8 3.88 -1.70 2.07; H9 3.02 -1.63 3.62; H10 3.87 -3.13 3.15; Cl11 -0.28 0.78 3.84; Al(s) 1.81 0.32 0.08; Al(s) -1.58 -1.27 0.26; Al(s) 1.94 -3.22 0.32"}}, "run_times": ["a search for a fragment's poses with the learned potential PET-MAD (126 atoms): 1,188 s on 16 vCPUs (Intel Xeon).", "a search for a step's saddles with the learned potential PET-MAD (126 atoms): 2,093 s on 16 vCPUs (AMD EPYC).", "rev-vdW-DF2 search for a saddle and its ends in our DFT code, with the learned potential PET-MAD choosing the steps (126 atoms): 4,664 s on 16 vCPUs (Intel Xeon).", "rev-vdW-DF2 relaxation of a slab in our DFT code (115 atoms): 109 s on 16 vCPUs (Intel Xeon).", "rev-vdW-DF2 single point on a slab in our DFT code, with a search for lower electronic states, 3 runs (115 to 126 atoms): 61 to 696 s each on 16 vCPUs (AMD EPYC, Intel Xeon).", "r²SCAN+rVV10 single point on a slab in our DFT code, with a search for lower electronic states, 2 runs (115 to 126 atoms): 171 to 765 s each on 16 vCPUs (AMD EPYC, Intel Xeon).", "optB88-vdW single point on a slab in our DFT code, with a search for lower electronic states, 2 runs (115 to 126 atoms): 171 to 266 s each on 16 vCPUs (Intel Xeon).", "RPBE single point on a slab in our DFT code, with a search for lower electronic states, 2 runs (115 to 126 atoms): 43 to 56 s each on 16 vCPUs (AMD EPYC).", "searches for saddles and their ends with a learned potential, and not DFT (126 atoms): 42 s on one shared H100.", "rev-vdW-DF2 force constants of an adsorbate by finite differences in our DFT code, 2 runs (126 atoms): 1,544 to 1,552 s each on 16 vCPUs (Intel Xeon)."]}